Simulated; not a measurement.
{"conductor": "Nb (bcc)", "boundary": "Σ3 (111)[1-10] symmetric tilt boundary", "disorientation_deg": 60.0, "series": ["The resistance of grain boundaries in Nb (bcc): symmetric tilt about [1-10]", "The resistance of grain boundaries in Nb (bcc): symmetric tilt about [11-2]", "The resistance of grain boundaries in Nb (bcc): twist on (111)", "The resistance of grain boundaries in Nb (bcc): the misorientation of the (111) twin, on other planes through [1-10]", "The resistance of the Σ3 (111)[1-10] symmetric tilt boundary in cubic conductors"], "method": "Landauer transmission at zero bias between two semi-infinite perfect crystals, from plane-wave PAW DFT in our DFT code, in r²SCAN, PBEsol and LAK (the meta-GGA of Lebeda, Aschebrock and Kümmel), all on one structure. The junction's potential comes from a slab of 53 atoms, with about 15 Å or more of each crystal, k-points that span 38 Å or more, a Gaussian smearing of 0.1 eV and no search for lower electronic states. Each crystal's potential comes from a bulk run of its own. The plane waves fade out smoothly around 330 eV in r²SCAN, 300 eV in PBEsol and 570 eV in LAK. The conductance per area, G, is averaged over the electrons' energies at 300 K, with the atoms at rest, and is summed over 646 inequivalent k-points in r²SCAN, which the program refined. With G₁ and G₂ the perfect crystals' ballistic conductances, the specific resistance is 1/G − (1/G₁ + 1/G₂)/2, a formula that takes the arriving electrons' directions to be randomised. 1 fΩ m² is 10⁻¹⁵ Ω m². In r²SCAN, PBEsol and LAK we left out the program's second self-consistent run, at 300 K and on refined k-points.", "structure_found_by": "The clean boundary is flat, ordered and at 0 K. 2,917 trials on interatomic potentials, ranked by the learned potential PET-MAD, proposed its forms. r²SCAN relaxed the best in a periodic bicrystal, whose boundaries are about 13 Å apart, and this is the lowest that ended soundly, or the simplest that ties with it. It was then set between two perfect crystals at r²SCAN's lattice, which were held at the offset of that bicrystal's grains, and r²SCAN relaxed the 20 Å between them again, in a slab with about 7 Å or more of each.", "tests": "On 15 ordered grain boundaries in 11 conductors, 25 Å of each crystal in the slab changed the resistance by at most 0.5%. Relaxing a region about 10 Å thicker around each of those boundaries changed its resistance by at most 2%. As a second code, SIESTA with TBtrans repeated 200 of our smaller ordered boundaries in PBEsol, on the same structures and by the same formula. Of those, 95 had a guest, and 183 were drawn at random. It gave no result on 2 more. Our DFT code's whole resistance differed from SIESTA's by a median 1.3%, and by at most 20%.", "lab_check": "This method missed its lab check. As a share of what measured polycrystals show for each boundary crossed, which is itself uncertain by up to twofold, the median resistance of clean coincidence boundaries was about 90% in Al, 20% in Cu and 20% in Ni. Against less certain measurements it was about 50% in Au and 80% in Mo. Aluminium's coherent twin resisted 9 times as much as in its one measurement, in each of two programs. Earlier studies by this method missed too, as real boundaries in bulk metals resisted more than the calculated ones.", "doubts": ["Some of these results are doubtful; see the notes after them."], "results": {"r²SCAN": {"specific_resistance_fOhm_m2": 0.434, "conductance_per_fOhm_m2": 1.034, "perfect_crystal's_ballistic_conductance_per_fOhm_m2": 1.88, "percent_of_channels_reflected": 44.9, "program's_estimate_of_the_k_sum's_error_in_the_conductance_percent": 0.7}, "PBEsol": {"specific_resistance_fOhm_m2": 0.424, "conductance_per_fOhm_m2": 1.051, "perfect_crystal's_ballistic_conductance_per_fOhm_m2": 1.9, "percent_of_channels_reflected": 44.6, "program's_estimate_of_the_k_sum's_error_in_the_conductance_percent": 0.5}, "LAK": {"specific_resistance_fOhm_m2": 0.449, "conductance_per_fOhm_m2": 1.011, "perfect_crystal's_ballistic_conductance_per_fOhm_m2": 1.85, "percent_of_channels_reflected": 45.4, "program's_estimate_of_the_k_sum's_error_in_the_conductance_percent": 0.6}}, "range_across_methods_as_percent_of_their_mean": 5.7, "resistivity_that_one_such_boundary_across_a_line_every_10_nm_would_add_uOhm_cm": {"r²SCAN": 4.34, "PBEsol": 4.24, "LAK": 4.49}, "copper_calculated_likewise": {"boundary": "Σ5 (210)[001] symmetric tilt boundary", "specific_resistance_fOhm_m2": {"r²SCAN": 0.142, "PBEsol": 0.14, "LAK": 0.146}, "this_boundary's_over_that": {"r²SCAN": 3.1, "PBEsol": 3.0, "LAK": 3.1}}, "the_boundary": {"about": "In r²SCAN, for the clean boundary in the periodic bicrystal. A bond joins atoms within 3.99 Å. An atom is disturbed if its neighbours lie, as a root mean square, over a tenth of the shortest bond from their places in either grain.", "lattice_constants_A": [3.303, 3.303, 3.303], "energy_J_m2": 1.384, "excess_volume_A3_per_A2": 0.11, "repeat's_area_A2": 18.9, "the_boundary's_plane_is": "no mirror or glide plane", "disturbed_atoms_per_nm2": 26.5, "net_bonds_missing_per_nm2": 5.3, "shortest_distances_A": {"bicrystal": {"Nb–Nb": 2.49}, "bulk": {"Nb–Nb": 2.86}}}, "its_electrons": {"method": "r²SCAN", "percent_reflected_at_0.15_eV_below_the_Fermi_level_at_it_and_0.15_eV_above": [46, 45, 45], "least_and_most_Bader_charge_e": {"between_the_crystals": {"Nb": [-0.28, 0.2]}, "in_the_lower_crystal": {"Nb": -0.01}}}, "structure": {"repeat_in_the_plane_A": [[4.6718, 0.0, 0.0], [2.3359, 4.0459, 0.0]], "lower_crystal": {"fills_the_heights_below_A": 3.383, "vectors_A": [[2.3359, -4.0459, 0.0], [4.6718, 0.0, 0.0], [2.3359, -1.3486, 0.9536]], "atoms_A": [["Nb", 2.435, 0.237, 6.721]]}, "atoms_between_A": [["Nb", 2.435, 0.239, 3.835], ["Nb", 2.435, 2.938, 4.812], ["Nb", 4.768, 1.588, 5.777], ["Nb", 2.432, 0.241, 6.716], ["Nb", 2.43, 2.932, 7.676], ["Nb", 4.768, 1.585, 8.642], ["Nb", 2.436, 0.239, 9.539], ["Nb", 2.429, 2.912, 10.559], ["Nb", 4.761, 1.571, 11.575], ["Nb", 2.425, 0.188, 12.227], ["Nb", 2.343, 2.692, 13.452], ["Nb", 4.6, 3.844, 14.68], ["Nb", 4.579, 1.133, 15.326], ["Nb", 2.249, 2.477, 16.343], ["Nb", 4.574, 3.806, 17.365], ["Nb", 4.574, 1.115, 18.26], ["Nb", 2.239, 2.467, 19.228], ["Nb", 4.571, 3.81, 20.188], ["Nb", 4.572, 1.113, 21.126], ["Nb", 2.236, 2.458, 22.092], ["Nb", 4.573, 3.808, 23.069]], "upper_crystal": {"fills_the_heights_above_A": 23.52, "vectors_A": [[-2.3359, 4.0459, 0.0], [-4.6718, 0.0, 0.0], [-2.3359, 1.3486, 0.9536]], "atoms_A": [["Nb", 4.573, 3.809, 20.182]]}}, "notes_on_the_results": {"doubts": ["In the transmission's longer slab r²SCAN leaves a force of 0.12 eV/Å on a relaxed atom."]}, "run_times": ["r²SCAN relaxation between two leads, in our DFT code (35 atoms): 69 s on 16 vCPUs (AMD EPYC).", "r²SCAN transmission in our DFT code (53 atoms): 517 s on 16 vCPUs (AMD EPYC).", "PBEsol transmission in our DFT code (53 atoms): 1,830 s on 16 vCPUs (Intel Xeon).", "LAK transmission in our DFT code (53 atoms): 1,034 s on 16 vCPUs (Intel Xeon)."]}